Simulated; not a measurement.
{"formula": "MgSiO3", "space_group": "Pbca", "property": "point defect", "of": {"defect": "Ho on Mg's site", "site": ["Mg", "8c", 0.143, 0.1232, 0.5128]}, "method": {"name": "r²SCAN supercell at one k-point, searched from several starting structures in PBEsol, corrected for its size, and set against HSE06's band edges, with the 4f electrons of Ho held in the core, as many as Ho³⁺ has", "program": "VASP 6.6.1, with our DFT code for the band edges and the permittivity, and pydefect 0.10.1 for the correction", "known_error": "This sort of defect wasn't checked systematically, but donors' levels deeper than 0.1 eV were 0.4 eV from measured ones on average, and anion vacancies' 0.6 eV; any level at which the 4f shell of Ho gains or loses an electron is missing, and so is any charge that needs one; formation energies were 0.5 eV off for Schottky and Frenkel pairs, nearly all in halides, and a like calculation of neutral oxygen vacancies was 0.8 eV off."}, "notes": ["Only the nearest neighbours are listed, so longer bonds may be left out.", "The remaining notes are on the crystal's structure and ground state.", "The gap in r²SCAN is typically 20 to 30% too narrow, by our tests."], "caution": "Some of these results are doubtful; see the notes after them.", "values": {"stable_charges": null, "transition_levels": null, "formation_energy_with_fermi_level_at_valence_band_top_eV": null, "formation_energy_with_fermi_level_in_mid_gap_eV": null}, "structure": {"cell": {"a": 5.174, "b": 18.238, "c": 8.811}, "sites": [["Mg", "8c", 0.1359, 0.1241, 0.1543], ["Mg", "8c", 0.143, 0.1232, 0.5128], ["Si", "8c", 0.0497, 0.7284, 0.6582], ["Si", "8c", 0.2004, 0.0265, 0.8373], ["O", "8c", 0.0327, 0.6833, 0.1596], ["O", "8c", 0.0412, 0.6889, 0.4973], ["O", "8c", 0.1062, 0.5525, 0.6939], ["O", "8c", 0.1674, 0.1969, 0.7213], ["O", "8c", 0.1882, 0.5674, 0.9827], ["O", "8c", 0.1987, 0.5623, 0.3402]], "relaxed_in": "r²SCAN", "starting_structure": "a measured one from the Crystallography Open Database"}, "ground_state": {"method": "r²SCAN", "program": "our DFT code", "energy_above_hull_meV_per_atom": 0, "magnetic_order": "none"}, "notes_on_the_results": {"notes": ["Charges from +1 to −1 were calculated, in a supercell of 160 atoms whose images lie 10.2 Å apart. There, at one mean-value k-point, away from Γ, VASP relaxed ten defect structures with PBEsol, and then, with r²SCAN, the best at each charge that the defect held. A relaxation stops, often at its first step in the second functional, once it is predicted to gain under 4 meV more in the first or 8 meV in the second, and that gain is counted. One that runs out of steps may have up to 50 meV left. The size correction (after Kumagai and Oba) uses a static permittivity of 6.5 to 7.3 by axis. Of two sites it is on the one that is lowest at a charge of +1, by 0.49 eV in PBEsol. Its other charges were started only there, and on another site its levels may differ.", "The band edges are HSE06's, by our DFT code, 6.8 eV apart. Aligned by the mean electrostatic potential, HSE06's valence-band top lies 0.87 eV below r²SCAN's, and its conduction-band bottom 0.22 eV above r²SCAN's, whose gap is 5.67 eV with the supercell's settings. Unless it is said below, a deep level stays put while those edges move, so its depth changes by that edge's shift.", "The defect's levels aren't settled, since at a charge of −1 a run didn't finish or didn't settle.", "The study goes on without counting those runs of the defect, so none of the numbers below is settled. As the Fermi level rises through the gap, the defect's charge goes from +1 to 0, then −1. (+1/0) lies 5.31 eV above the valence-band top and 1.46 eV below the conduction-band bottom: its electron traps itself on and around one Si (one with 4 O neighbours). That comes from the closed shell's own orbital, counted from the band edge, which avoids the self-interaction that spreads such a carrier. This level moves with that edge, so HSE06's shift is no part of its depth. In our tests an electron that spreads this far over its neighbours came out up to 1 eV deeper than in HSE06, where that charge often wasn't stable. (0/−1) isn't settled: it comes out 6.64 eV above the valence-band top and 0.13 eV below the conduction-band bottom, but would move towards the trapped electron's level by as much as that one is too deep. The crossing (+1/−1) doesn't depend on that, and lies 5.97 eV above the valence-band top. A missing state could only deepen the donor level.", "At a charge of +1, it has 7 O at 2.18 to 2.57 Å, where Mg had 6 O at 1.99 to 2.43 Å, and lies 0.3 Å off the site. At a charge of −1, it has 7 O at 2.14 to 2.38 Å, where Mg had 6 O at 1.99 to 2.43 Å, and lies 0.4 Å off the site, and one O atom has moved 0.7 Å off its site. At a charge of 0 the defect has the trapped electron. 32% of its orbital is on one Si, with 51% in all on four O nearby. The Si's 4 bonds to O, of 1.60 to 1.70 Å, lengthen by between 0.06 and 0.14 Å. The Si moves 0.28 Å relative to those neighbours.", "Formation energy, not settled: −0.14 eV with the Fermi level in mid-gap (−3.52 eV at the valence-band top and 1.66 eV at the conduction-band bottom), under the conditions of growth that favour the defect most, with chemical potentials, counted from the elements at 0 K, of −3.47 eV for Ho and −1.65 eV for Mg, in equilibrium with elemental Si, solid Mg₂SiO₄ from the Materials Project and solid Ho₂Si₂O₇ (structure by analogy). Where the energy is below zero, the defect would form until it had moved the Fermi level.", "At a charge of 0 the defect can capture a hole from the valence-band top, which frees 5.31 eV. Its luminescence isn't settled, since its levels aren't, so these numbers are only for information. The atoms then move, by 3.8 amu^½ Å in mass-weighted distance, and give 2.82 eV to phonons, so the emission peaks at 2.49 eV. Of that relaxation, 0.30 eV is the correction for the cell's size, mostly for the ions' polarisation beyond it. The motion and its forces are only those within the cell. By the forces that set off that motion, the phonons' mean energy is 69 meV, and so the Huang–Rhys factor is 41. That makes the band 1.04 eV wide at half its height in the cold, and 1.11 eV at 300 K. The two states' parabolas cross 0.55 eV up, which is the classical barrier to capture without light. Any error in HSE06's gap passes into these energies.", "At a charge of −1 at least one starting structure didn't settle, or rearranged the whole cell, and is left out. The 4f electrons of Ho are held in the core, so any band edge, level or trapping that they would bring is left out.", "Another form of this crystal is 1 meV per atom lower, so this one may be unstable to a distortion that this supercell can't hold."]}, "run_times": {"this_property": ["Our DFT code, r²SCAN single point (80 atoms, 12 k-points): 13 s on 16 vCPUs (AMD EPYC).", "Our DFT code, HSE06 single point (80 atoms, 8 k-points): 2.8 min on 32 vCPUs (AMD EPYC).", "Our DFT code, r²SCAN single point with band energies (80 atoms, 24 k-points, bands at 4 k-points): 19 s on 16 vCPUs (AMD EPYC).", "Our DFT code, r²SCAN DFPT Γ-point phonons, permittivity and Born charges with their ground state (80 atoms, 12 k-points, further k-points of its own for the field's response): 6.1 min on 16 vCPUs (AMD EPYC).", "pydefect, finite-size charge corrections, 13 runs: 2 to 6 s each on 4 vCPUs, summing to 43 s.", "Its runs, timed or not, include those on the perfect crystal, and any on an element, but not those behind its hull of competing phases."]}}